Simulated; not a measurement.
{"formula": "NiGaV3Se8", "space_group": "R3m", "property": "relaxed structure and formation energy", "method": {"name": "r²SCAN", "program": "dft", "known_error": "On compounds other than oxides and halides in our tests, it missed measured formation enthalpies by 0.06 eV per atom and volumes by 1.6% on average. Its competing phases and elements may have used any of our builds. Put on one zero, their energies agreed within 0.13 meV per atom in nine of ten, but about one magnetic run in fifty ended in another state."}, "notes": ["A learned potential took the relaxation's first steps, and DFT finished it. No distortion of lower symmetry was looked for, except any that an order of spins or orbitals brings, so the crystal may be unstable against one.", "The hull is built from a list of measured and predicted phases of these elements, in the same method. Most of those were relaxed by a learned potential and then loosely by DFT, which in a few left the potential's cell as it was.", "In our tests the cohesive energies of 22 transition metals missed by 0.4 eV per atom on average, and a compound carries its elements' errors in proportion.", "A label such as Se1 counts that element's sites, in the structure's order.", "Our list of phases has no other structure of this formula, so none was compared.", "Its gap is called direct or indirect in the zone of the magnetic cell, which is twice as large as the crystal's primitive cell and folds its bands.", "r²SCAN's large moments can open a gap in a chalcogenide or pnictide of Fe, Co or Ni that is really a metal, as FeSe is, though a real gap may also be over twice as wide.", "r²SCAN can choose the wrong magnetic order, or give one to a crystal that really has none."], "caution": "Some of these results are doubtful; see the notes after them.", "structure": {"cell": {"a": 7.232, "c": 17.883}, "sites": [["Ni", "3a", 0, 0, 0], ["Ga", "3a", 0, 0, 0.3799], ["V", "9b", 0.1434, 0.8566, 0.8439], ["Se", "3a", 0, 0, 0.2439], ["Se", "3a", 0, 0, 0.7518], ["Se", "9b", 0.1521, 0.8479, 0.0923], ["Se", "9b", 0.1671, 0.8329, 0.5908]], "relaxed_in": "r²SCAN", "before_relaxation": {"source": "a calculated one, made by putting other elements into a structure from the Materials Project or the Crystallography Open Database and relaxing it with the learned potential PET-OMat", "space_group": "R3m", "cell": {"a": 7.177, "c": 17.698}, "sites": [["Ni", "3a", 0, 0, 0], ["Ga", "3a", 0, 0, 0.3966], ["V", "9b", 0.1374, 0.8626, 0.861], ["Se", "3a", 0, 0, 0.2586], ["Se", "3a", 0, 0, 0.764], ["Se", "9b", 0.1472, 0.8528, 0.1074], ["Se", "9b", 0.1594, 0.8406, 0.6039]]}}, "values": {"formation_energy_eV_per_atom": -0.79, "energy_above_hull_meV_per_atom": 5, "cohesive_energy_eV_per_atom": 4.0, "band_gap_eV": 0.07, "gap_is_direct": false, "least_direct_gap_eV": 0.21, "density_g_per_cm3": 5.61, "volume_Å3_per_atom": 20.77, "magnetic_order": "antiferromagnetic", "kind_of_order_is_decided_in_this_method": false, "net_moment_μB_per_formula_unit": 0.0, "dimensions_of_bonding": 3, "is_polar": true, "nearest_neighbours_Å": {"Ga–Se": 2.41, "V–Se": 2.43, "Ni–Se": 2.49}, "neighbours": {"Ni": "6 Se (3 at 2.49 and 3 at 2.52 Å) [NiSe₆ octahedron, angles 82 to 93°]", "Ga": "4 Se (3 at 2.41 and 1 at 2.43 Å) [GaSe₄ tetrahedron]", "V": "6 Se (2 at 2.43, 1 at 2.44 and 3 at 2.66 Å) and 2 V at 3.11 Å [VSe₆ octahedron, angles 77 to 100°]", "Se1": "1 Ga at 2.43 Å and 3 V at 2.66 Å", "Se2": "3 V at 2.44 Å", "Se3": "1 Ga at 2.41 Å, 1 Ni at 2.52 Å and 2 V at 2.66 Å", "Se4": "2 V at 2.43 Å and 1 Ni at 2.49 Å"}, "shortest_distances_of_other_pairs_Å": {"Ni–V": 3.32}, "lowest_mixture_of_other_formulas": [{"formula": "V5Se8", "space_group": "C2/m", "share_of_atoms": 0.6, "formation_energy_eV_per_atom": -0.98, "structure_is_from": "the Materials Project"}, {"formula": "NiSe2", "space_group": "Pa-3", "share_of_atoms": 0.162, "formation_energy_eV_per_atom": -0.325, "structure_is_from": "the Materials Project"}, {"formula": "NiGa2Se4", "space_group": "P-3m1", "share_of_atoms": 0.162, "formation_energy_eV_per_atom": -0.619, "structure_is_from": "our own calculations"}, {"formula": "Ga2Se3", "space_group": "Cc", "share_of_atoms": 0.077, "formation_energy_eV_per_atom": -0.704, "structure_is_from": "the Materials Project"}], "energy_above_that_mixture_meV_per_atom": 5}, "notes_on_the_results": {"notes": ["Through its 6 Se, Ni shares edges with 6 V, and corners with 3 Ga. Through its 4 Se, Ga shares corners with 3 Ni and 9 V. Through its 6 Se, V shares edges with 2 Ni and 4 V, and corners with 3 Ga.", "The formation energy is relative to ferromagnetic fcc Ni, α-Ga, bcc V and trigonal Se.", "The magnetic order is undecided, since the lowest states are too close to rank with confidence.", "The Ni ions lie on a symmetry axis and, by a rough count from the net moment, may have their d level partly filled, and no run started from a Jahn–Teller distortion that alternates from ion to ion. So r²SCAN could have missed a gap that needs such a distortion, or an order of the orbitals or charges."]}, "run_times": {"relaxation_and_ground_state": ["r²SCAN single point, 6 runs: from 12 s (13 atoms, 4×4×4 k-mesh, light settings) to 40 s (13 atoms, 5×5×5 k-mesh, spin-polarised) on 4 vCPUs (AMD EPYC), summing to 2.7 min.", "r²SCAN single point, 9 runs (spin-polarised): from 14 s (13 atoms, 6×6×6 k-mesh, light settings) to 54 s (26 atoms, 108 k-points, light settings) on 16 vCPUs (AMD EPYC), summing to 4.3 min.", "r²SCAN relaxation, 3 runs (spin-polarised): from 47 s (13 atoms, 196 k-points, 8 steps) to 73 s (26 atoms, 75 k-points, 9 steps) on 16 vCPUs (AMD EPYC), summing to 3.2 min.", "r²SCAN single point, 3 runs (spin-polarised, light settings): from 1.7 min (13 atoms, 4×4×4 k-mesh) to 8.3 min (26 atoms, 32 k-points) on 4 vCPUs (AMD EPYC), summing to 13 min.", "r²SCAN single point, 2 runs (26 atoms, 32 k-points, spin-polarised, light settings): 2.9 to 4.1 min each on 16 vCPUs (AMD EPYC).", "r²SCAN single point with band energies, 2 runs (26 atoms, 200 k-points, spin-polarised): 51 s (bands at 11 k-points) and 2.5 min (bands at 68 k-points) on 16 vCPUs (AMD EPYC).", "Together these used 5.8 vCPU-hours."]}}